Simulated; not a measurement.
{"formula": "Ce4GaSbS9", "space_group": "Aea2", "property": "relaxed structure and formation energy", "method": {"name": "r²SCAN", "program": "dft", "known_error": "On compounds other than oxides and halides in our tests, it missed measured formation enthalpies by 0.06 eV per atom and volumes by 1.6% on average. Its competing phases and elements may have used any of our builds. Put on one zero, their energies agreed within 0.13 meV per atom in nine of ten, but about one magnetic run in fifty ended in another state."}, "notes": ["The hull is built from a list of measured and predicted phases of these elements, in the same method. Most of those were relaxed by a learned potential and then loosely by DFT, which in a few left the potential's cell as it was.", "A label such as Ce1 counts that element's sites, in the structure's order.", "Our list of phases has no other structure of this formula, so none was compared.", "r²SCAN leaves the 4f electron of trivalent Ce at the Fermi level, which can make an insulator a metal. A partly filled 4f shell has several states in r²SCAN, and a calculation can end in one that is up to 0.1 eV per atom above the lowest.", "Beside the open 4f shell of trivalent Ce, Eu or Yb, the gap in r²SCAN usually opens at the 4f levels, and was 4 to 8 times too narrow in our tests on five oxides.", "The calculation leaves out spin–orbit coupling, which may narrow its gap.", "r²SCAN can choose the wrong magnetic order, or give one to a crystal that really has none.", "The moment on Ce is the spin alone, without the orbital moment, which opposes the spin and is usually larger."], "caution": "Some of these results are doubtful; see the notes after them.", "structure": {"cell": {"a": 13.897, "b": 14.374, "c": 14.53}, "sites": [["Ce", "8b", 0.0993, 0.172, 0], ["Ce", "8b", 0.1043, 0.1127, 0.442], ["Ce", "8b", 0.1807, 0.1663, 0.7152], ["Ce", "8b", 0.1867, 0.3921, 0.4871], ["Ga", "8b", 0.0925, 0.3965, 0.2248], ["Sb", "8b", 0.1151, 0.4258, 0.759], ["S", "4a", 0, 0, 0.0047], ["S", "4a", 0, 0, 0.6385], ["S", "8b", -0.0027, 0.3099, 0.3199], ["S", "8b", 0.0704, 0.2523, 0.5714], ["S", "8b", 0.079, 0.0924, 0.2449], ["S", "8b", 0.1007, 0.4121, 0.9273], ["S", "8b", 0.1876, 0.3057, 0.1312], ["S", "8b", 0.2001, 0.4862, 0.3085], ["S", "8b", 0.2503, 0.0588, 0.5658], ["S", "8b", 0.2486, 0.2338, 0.3822]], "relaxed_in": "r²SCAN", "before_relaxation": {"source": "a measured one from the Crystallography Open Database", "space_group": "Aea2", "cell": {"a": 13.883, "b": 14.3, "c": 14.41}, "sites": [["Ce", "8b", 0.1006, 0.1723, 0], ["Ce", "8b", 0.1038, 0.1134, 0.439], ["Ce", "8b", 0.1792, 0.1659, 0.7137], ["Ce", "8b", 0.1848, 0.3916, 0.4852], ["Ga", "8b", 0.0933, 0.3961, 0.2243], ["Sb", "8b", 0.1148, 0.425, 0.7558], ["S", "4a", 0, 0, 0.0041], ["S", "4a", 0, 0, 0.6376], ["S", "8b", 0.0001, 0.3078, 0.3212], ["S", "8b", 0.0689, 0.2518, 0.5718], ["S", "8b", 0.0801, 0.0922, 0.2405], ["S", "8b", 0.1003, 0.4116, 0.9249], ["S", "8b", 0.1888, 0.3058, 0.13], ["S", "8b", 0.2005, 0.4875, 0.3084], ["S", "8b", 0.2486, 0.0579, 0.5648], ["S", "8b", 0.2485, 0.2349, 0.3806]]}}, "values": {"formation_energy_eV_per_atom": -1.816, "energy_above_hull_meV_per_atom": 0, "cohesive_energy_eV_per_atom": 5.01, "band_gap_eV": 0.62, "gap_is_direct": true, "least_direct_gap_eV": 0.62, "density_g_per_cm3": 4.76, "volume_Å3_per_atom": 24.19, "magnetic_order": "ferromagnetic", "kind_of_order_is_decided_in_this_method": false, "net_moment_μB_per_formula_unit": 4.0, "dimensions_of_bonding": 3, "is_polar": true, "nearest_neighbours_Å": {"Ga–S": 2.28, "Sb–S": 2.46, "Ce–S": 2.79}, "neighbours": {"Ce1 and Ce3": "8 S (6 at 2.79 to 2.98 and 2 at 3.53 to 3.75 Å) [more S from 4.10 Å]", "Ce2": "8 S (6 at 2.79 to 2.90 and 2 at 3.59 to 3.66 Å) [1 more S at 3.80 Å]", "Ce4": "8 S (7 at 2.80 to 3.09 and 1 at 3.77 Å)", "Ga": "4 S at 2.28 to 2.33 Å [GaS₄ tetrahedron, angles 105 to 112°]", "Sb": "4 S (2 at 2.46, 1 at 2.72 and 1 at 2.80 Å) [SbS₄, all to one side, with angles of 81 to 163°]", "S1": "4 Ce (2 at 2.83 and 2 at 3.03 Å)", "S2": "2 Ga at 2.33 Å (115° apart) and 4 Ce (2 at 3.59 and 2 at 3.64 Å)", "S3": "1 Ga at 2.28 Å and 4 Ce (2 at 2.92 to 2.95 and 2 at 3.66 to 3.77 Å)", "S4, S9 and S10": "4 Ce at 2.79 to 2.87 Å", "S5": "2 Sb at 2.46 and 2.72 Å and 3 Ce (1 at 2.90, 1 at 3.53 and 1 at 3.75 Å)", "S6": "1 Sb at 2.46 Å and 4 Ce (3 at 2.88 to 3.09 and 1 at 3.61 Å)", "S7": "1 Ga at 2.30 Å and 3 Ce (1 at 2.97, 1 at 2.98 and 1 at 3.00 Å)", "S8": "1 Ga at 2.32 Å, 1 Sb at 2.80 Å and 2 Ce at 2.93 Å"}, "shortest_distances_of_other_pairs_Å": {"Ce–Sb": 3.78, "Sb–Sb": 3.85, "Ce–Ga": 3.91, "Ga–Ga": 3.93}, "lowest_mixture_of_other_formulas": [{"formula": "Ce3GaS6", "space_group": "Cmc2_1", "share_of_atoms": 0.667, "formation_energy_eV_per_atom": -2.04, "structure_is_by_analogy": true}, {"formula": "Ce3S5", "space_group": "Pnma", "share_of_atoms": 0.178, "formation_energy_eV_per_atom": -2.314, "structure_is_by_analogy": true}, {"formula": "Sb2S3", "space_group": "Pnma", "share_of_atoms": 0.148, "formation_energy_eV_per_atom": -0.304, "structure_is_from": "the Materials Project"}, {"formula": "Sb", "share_of_atoms": 0.007}], "energy_above_that_mixture_meV_per_atom": 0}, "measured": ["Measured at an unlisted temperature: a = 13.883 Å, b = 14.300 Å and c = 14.410 Å (Zhao, Journal of Solid State Chemistry, 2016; COD 1561546). The relaxed volume is 1.5% larger. In the measured cell, the relaxed fractional coordinates put every atom within 0.07 Å of its measured place.", "Measured on Ce4GaSbS9 (orthorhombic): density 4.831 g/cm³ (X-ray density).", "Measured: volume 23.84 Å³/atom (293 K, diffraction)."], "notes_on_the_results": {"notes": ["DFT reaches this structure both by itself and after a learned potential has taken the relaxation's first steps. No distortion of lower symmetry was looked for, except any that an order of spins or orbitals brings, so the crystal may be unstable against one.", "The lowest orders that were compared lie within 1 meV per magnetic atom of each other, so in this method the crystal would order only below about 10 K, if at all, unless other pairs of spins couple more strongly.", "Through its 8 S, each Ce shares faces with 2 to 4 Ce, edges with 3 Ce, 0 to 2 Ga and 0 to 2 Sb, and corners with 4 to 8 Ce, 1 to 3 Ga and 0 to 3 Sb. Through its 4 S, Ga shares edges with 3 Ce, and corners with 7 Ce, 1 Ga (Ga–S–Ga 115°) and 1 Sb. Through its 4 S, Sb shares edges with 4 Ce and 1 Sb, and corners with 4 Ce and 1 Ga.", "The formation energy is relative to fcc Ce, α-Ga, rhombohedral Sb and orthorhombic S₈.", "The relaxed crystal is itself among the listed phases, one from the Materials Project, and the Materials Project or the COD lists a sample in its space group.", "The magnetic order is undecided, since the lowest states are too close to rank with confidence.", "The band gap is direct, at the zone-boundary point k = (0, 0, 1). Both edges of the gap belong to the majority spin. The valence bands are as high at Γ, to within 0.01 eV. Here k is in the reciprocal axes of the conventional cell.", "A further run with spin–orbit coupling didn't finish."]}, "run_times": {"relaxation_and_ground_state": ["The learned potential PET-MAD, first guess at the structure, which DFT may not use (60 atoms): 13 s on 4 vCPUs (Intel Xeon).", "r²SCAN single point, 40 runs (60 atoms, 8 k-points, spin-polarised): from 28 min to 1.7 h (both of those: light settings) on 16 vCPUs, summing to 40 h.", "r²SCAN single point, 15 runs (spin-polarised): from 49 min (120 atoms, 4 k-points, light settings) to 3.1 h (60 atoms, 32 k-points) on 32 vCPUs, summing to 25 h.", "r²SCAN relaxation, with its SCF unconverged, 7 runs (spin-polarised): from 8.1 min (60 atoms, 8 k-points) to 2.6 h (120 atoms, 8 k-points) on 16 vCPUs, summing to 6.6 h.", "r²SCAN relaxation, 4 runs (60 atoms, spin-polarised): from 1.7 h (16 k-points, 9 steps) to 3.6 h (32 k-points, 7 steps) on 32 vCPUs, summing to 9.8 h.", "r²SCAN single point, with its SCF unconverged, 19 runs (spin-polarised): from 8.4 min (60 atoms, 8 k-points, light settings) to 70 min (60 atoms, 32 k-points) on 16 vCPUs, summing to 8.3 h.", "r²SCAN single point, with its SCF unconverged, 2 runs (120 atoms, 16 k-points, spin-polarised): 69 min to 2.9 h each on 32 vCPUs (Intel Xeon).", "r²SCAN single point, 31 runs (60 atoms, 8 k-points, light settings): from 31 s to 5.0 min (spin-polarised) on 16 vCPUs, summing to 96 min.", "r²SCAN relaxation, out of memory (120 atoms, 8 k-points, spin-polarised): 6 s on 32 vCPUs (Intel Xeon).", "r²SCAN single point, out of memory (120 atoms, 16 k-points, spin-polarised): 3 s on 32 vCPUs (Intel Xeon).", "r²SCAN relaxation, unfinished (60 atoms, 32 k-points, spin-polarised): 5.0 h on 32 vCPUs (Intel Xeon).", "r²SCAN single point with band energies, with its SCF unconverged, 8 runs (60 atoms, 32 k-points, spin-polarised): from 39 min to 98 min (both of those: bands at 34 k-points) on 16 vCPUs (Intel Xeon), summing to 7.7 h.", "r²SCAN single point with band energies, 4 runs (60 atoms, 32 k-points, spin-polarised): from 2.1 h (bands at 34 k-points) to 2.5 h (bands at 9 k-points) on 32 vCPUs (Intel Xeon), summing to 9.4 h.", "r²SCAN single point with band energies (60 atoms, 8 k-points, bands at 17 k-points, spin-polarised): 74 min on 16 vCPUs (Intel Xeon).", "r²SCAN+SOC single point with band energies, unfinished (60 atoms, 8 k-points, bands at 17 k-points): 5.0 h on 16 vCPUs (Intel Xeon).", "Together these used 2839 vCPU-hours."]}}